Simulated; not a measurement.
{"formula": "C4N5S3Cl3", "space_group": "P2_1/m", "property": "relaxed structure and formation energy", "method": {"name": "r²SCAN+rVV10", "program": "dft", "known_error": "On crystals of molecules or chains in our tests, it missed measured formation enthalpies by 0.07 eV per atom and volumes by 3% on average. Its competing phases and elements may have used any of our builds. Put on one zero, their energies agreed within 0.13 meV per atom in nine of ten, but about one magnetic run in fifty ended in another state."}, "notes": ["A learned potential took the relaxation's first steps, and DFT finished it. No distortion of lower symmetry was looked for, except any that an order of spins or orbitals brings, so the crystal may be unstable against one.", "The hull is built from a list of measured and predicted phases of these elements, in the same method. Most of those were relaxed by a learned potential and then loosely by DFT, which in a few left the potential's cell as it was.", "The cohesive energy is relative to free atoms, and not to free molecules.", "A label such as C1 counts that element's sites, in the structure's order.", "The formation energy is relative to graphite, N₂ molecules, orthorhombic S₈ and Cl₂ molecules.", "Our list of phases has no other structure of this formula, so none was compared."], "caution": "Some of these results are doubtful; see the notes after them.", "values": {"formation_energy_eV_per_atom": 0.129, "energy_above_hull_meV_per_atom": 252, "cohesive_energy_eV_per_atom": 4.4, "band_gap_eV": 1.65, "gap_is_direct": false, "least_direct_gap_eV": 1.77, "density_g_per_cm3": 2.13, "volume_Å3_per_atom": 16.63, "magnetic_order": "none", "dimensions_of_bonding": 0, "is_polar": false, "nearest_neighbours_Å": {"C–N": 1.3, "N–S": 1.52, "C–S": 1.75, "S–Cl": 2.0}, "neighbours": {"C1, C2 and C3": "2 N at 1.31 to 1.37 Å and 1 C at 1.44 to 1.46 Å", "C4": "1 N at 1.30 Å, 1 C at 1.46 Å (N–C–C 123°) and 1 S at 1.75 Å", "N1, N3 and N5": "1 C at 1.33 to 1.37 Å and 1 S at 1.52 to 1.62 Å (C–N–S 106 to 129°)", "N2 and N4": "2 C at 1.30 to 1.35 Å (114 to 115° apart)", "S1": "1 N at 1.52 Å and 2 Cl at 2.11 Å", "S2": "2 N at 1.62 Å (101° apart)", "S3": "1 C at 1.75 Å and 1 Cl at 2.00 Å (C–S–Cl 101°)", "Cl1 and Cl2": "1 S at 2.00 to 2.11 Å"}, "lowest_mixture_of_other_formulas": [{"formula": "S2Cl2", "space_group": "Fdd2", "share_of_atoms": 0.4, "formation_energy_eV_per_atom": -0.269, "structure_is_from": "the Materials Project"}, {"formula": "N2", "space_group": "P4_2/mnm", "share_of_atoms": 0.333, "formation_energy_eV_per_atom": -0.047, "structure_is_from": "the Materials Project"}, {"formula": "C", "share_of_atoms": 0.267}], "energy_above_that_mixture_meV_per_atom": 252}, "measured": ["Measured at 293 K: a = 8.699 Å, b = 6.820 Å, c = 9.417 Å and β = 111.26° (Journal of the American Chemical Society, 1999; COD 4116295). The relaxed volume is 4.2% smaller. In the measured cell, the relaxed fractional coordinates put every atom within 0.08 Å of its measured place.", "Measured: volume 17.36 Å³/atom (293 K, diffraction)."], "structure": {"cell": {"a": 8.609, "b": 6.673, "c": 9.322, "beta": 111.35}, "sites": [["C", "2e", 0.0505, 0.25, 0.3736], ["C", "2e", 0.1313, 0.25, 0.6778], ["C", "2e", 0.254, 0.25, 0.6061], ["C", "2e", 0.927, 0.25, 0.4465], ["N", "2e", 0.1972, 0.25, 0.8312], ["N", "2e", 0.211, 0.25, 0.4518], ["N", "2e", 0.4109, 0.25, 0.7066], ["N", "2e", 0.9656, 0.25, 0.5954], ["N", "2e", 0.9854, 0.25, 0.2156], ["S", "2e", 0.0771, 0.25, 0.1031], ["S", "2e", 0.3975, 0.25, 0.8753], ["S", "2e", 0.7201, 0.25, 0.3167], ["Cl", "2e", 0.5961, 0.25, 0.4611], ["Cl", "4f", 0.2517, 0.0134, 0.1619]], "relaxed_in": "r²SCAN+rVV10", "before_relaxation": {"source": "a measured one from the Crystallography Open Database", "space_group": "P2_1/m", "cell": {"a": 8.699, "b": 6.82, "c": 9.417, "beta": 111.26}, "sites": [["C", "2e", 0.056, 0.25, 0.3793], ["C", "2e", 0.1346, 0.25, 0.6777], ["C", "2e", 0.2548, 0.25, 0.6087], ["C", "2e", 0.9323, 0.25, 0.4492], ["N", "2e", 0.1986, 0.25, 0.8295], ["N", "2e", 0.2135, 0.25, 0.4539], ["N", "2e", 0.4106, 0.25, 0.7067], ["N", "2e", 0.9692, 0.25, 0.5959], ["N", "2e", 0.9883, 0.25, 0.2195], ["S", "2e", 0.0797, 0.25, 0.1096], ["S", "2e", 0.3966, 0.25, 0.8734], ["S", "2e", 0.7274, 0.25, 0.3208], ["Cl", "2e", 0.6055, 0.25, 0.4635], ["Cl", "4f", 0.2501, 0.0223, 0.1646]]}}, "notes_on_the_results": {"notes": ["The strongest bonds, judged by their lengths, form separate C₄N₅S₃Cl₃ groups, and the shortest contact between those is N–S at 3.07 Å.", "No moments survive from a start with parallel spins.", "The band gap is indirect, from Γ to a point near k = (0.35, 0, 0.19). The least direct gap lies at a point near k = (0.15, 0, −0.53). Here k is in the reciprocal axes of the conventional cell.", "In our tests on crystals of molecules, so narrow a gap in r²SCAN+rVV10 was typically 25 to 40% narrower than HSE06's, which may itself be too narrow."]}, "run_times": {"relaxation_and_ground_state": ["The learned potential PET-MAD, first guess at the structure, which DFT may not use (30 atoms): 12 s on 4 vCPUs (Intel Xeon).", "r²SCAN+rVV10 single point (30 atoms, 24 k-points, spin-polarised): 24 s on 16 vCPUs (Intel Xeon).", "r²SCAN+rVV10 relaxation, 2 runs (30 atoms): 17 s (72 k-points, 2 steps) and 20 s (24 k-points, 14 steps) on 16 vCPUs (Intel Xeon).", "r²SCAN+rVV10 single point with band energies, 3 runs (30 atoms, 24 k-points): from 7 s (bands at 21 k-points) to 18 s (bands at 62 k-points) on 16 vCPUs (Intel Xeon), summing to 33 s.", "Together these used 26 vCPU-minutes."]}}